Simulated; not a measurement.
{"formula": "SrAg2InF8", "space_group": "P-1", "property": "dielectric response", "method": {"name": "PBEsol+U (U = 5 eV on Ag) perturbation theory, at 0 K", "program": "dft", "known_error": "In our tests of PBEsol on magnetic insulators, nearly all with a U, the electronic permittivity was typically 17% above the measured one (17 crystals, whose mean errors ran from 5 to 40%), and the static one typically 15% off, mostly too high, and at worst by about 43% (19, many measured at room temperature), but no tested crystal had a moment on a 4d or 5d metal."}, "notes": ["The remaining notes are on the crystal's structure and ground state.", "r²SCAN can choose the wrong magnetic order, or give one to a crystal that really has none."], "caution": "The crystal's structure or ground state is in some doubt; see the notes after the results.", "values": {"static_permittivity": null, "electronic_permittivity": null, "ionic_permittivity": null, "refractive_index": null, "principal_refractive_indices": null, "birefringence": null, "reflectance_below_the_gap": null, "electronic_polarisability_Å3_per_formula_unit": null, "static_permittivity_tensor": null, "electronic_permittivity_tensor": null, "born_charges_e": null, "infrared_active_frequencies_cm-1": null, "permittivity_that_each_adds": null, "other_optical_frequencies_cm-1": null, "highest_polar_longitudinal_frequency_cm-1": null}, "structure": {"cell": {"a": 4.141, "b": 5.489, "c": 7.517, "alpha": 92.87, "beta": 89.76, "gamma": 93.33}, "sites": [["Ag", "2i", 0.488, 0.4968, 0.745], ["Sr", "1a", 0, 0, 0], ["In", "1b", 0, 0, 0.5], ["F", "2i", 0.05, 0.768, 0.2709], ["F", "2i", 0.0448, 0.7641, 0.7097], ["F", "2i", 0.4474, 0.2256, 0.5114], ["F", "2i", 0.5019, 0.2602, 0.0127]], "relaxed_in": "r²SCAN", "starting_structure": "a calculated one from the Alexandria database"}, "ground_state": {"method": "r²SCAN", "program": "dft", "energy_above_hull_meV_per_atom": 52, "magnetic_order": "ferromagnetic", "kind_of_order_is_decided_in_this_method": false}, "notes_on_the_results": {"notes": ["No permittivity is given. In r²SCAN the gap is under 0.3 eV, so the crystal was relaxed again in PBEsol+U, with a U of 5 eV on Ag. These results are for that crystal, and the structure that is given is the one from which it began. The new cell is the same size. In PBEsol+U the crystal has no gap, so it screens a steady field completely.", "The remaining notes are on the crystal's structure and ground state.", "The magnetic order is undecided, since the lowest states are too close to rank with confidence.", "Without a U, the gap in r²SCAN of a compound with moments on an open d shell can be several times too narrow."]}, "run_times": {"this_property": ["PBEsol+U single point, 4 runs (12 atoms, spin-polarised): from 8 s (32 k-points, light settings) to 13 s (60 k-points) on 4 vCPUs, summing to 44 s.", "PBEsol+U single point (12 atoms, 540 k-points, spin-polarised): 36 s on 16 vCPUs (Intel Xeon).", "PBEsol+U search for the lowest filling of the orbitals, 2 runs (12 atoms, 18 k-points, spin-polarised, light settings): 7 to 31 s each on 4 vCPUs (AMD EPYC).", "PBEsol+U relaxation (12 atoms, 240 k-points, spin-polarised, 7 steps): 29 s on 16 vCPUs (AMD EPYC).", "PBEsol+U single point with band energies, 3 runs (12 atoms, 540 k-points, spin-polarised): from 25 s (bands at 45 k-points) to 44 s (bands at 643 k-points) on 16 vCPUs, summing to 1.7 min.", "Together these used 50 vCPU-minutes."]}}